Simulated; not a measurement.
{"formula": "Ag2CuGeTe4", "space_group": "I-4", "property": "electric field gradients and quadrupole couplings", "method": {"name": "r²SCAN+rVV10", "program": "dft", "known_error": "In our tests on 74 crystals, 83 quadrupole couplings of various elements lay typically 10% from the measured ones, and within 25% four times in five, though small ones can be far off."}, "notes": ["The gradients are for atoms at rest. Vzz is the tensor's principal value of largest size. A coupling is the size of eQVzz/h, for the isotope's tabulated quadrupole moment Q (Stone, IAEA, INDC(NDS)-0833, 2021). A site's number counts its element's sites in the structure's order.", "Spin–orbit coupling is left out, which can move the gradients at and beside Te. In our tests it moved some heavy elements' by next to nothing, and Bi's in Bi₂Se₃ by over half."], "caution": "Some of these results are doubtful; see the notes after them.", "values": {"sites": {"Ag1": {"Vzz_1e21_V_per_m2": 0.81, "asymmetry": 0.0}, "Ag2": {"Vzz_1e21_V_per_m2": 3.91, "asymmetry": 0.0}, "Cu": {"Vzz_1e21_V_per_m2": -0.76, "asymmetry": 0.0, "Vzz_axis": "along c", "isotope": "63Cu", "quadrupole_coupling_size_MHz": 4.03, "highest_NQR_line_MHz": 2.01}, "Ge": {"Vzz_1e21_V_per_m2": 0.2, "asymmetry": 0.0, "isotope": "73Ge", "quadrupole_coupling_size_MHz": 0.949, "highest_NQR_line_MHz": 0.158}, "Te": {"Vzz_1e21_V_per_m2": 42.8, "asymmetry": 0.07}}}, "structure": {"cell": {"a": 6.226, "c": 11.894}, "sites": [["Ag", "2a", 0, 0, 0], ["Ag", "2c", 0, 0.5, 0.25], ["Cu", "2b", 0, 0, 0.5], ["Ge", "2d", 0, 0.5, 0.75], ["Te", "8g", 0.2275, 0.2454, 0.6208]], "relaxed_in": "r²SCAN+rVV10", "starting_structure": "a calculated one from the Alexandria database"}, "ground_state": {"method": "r²SCAN+rVV10", "program": "dft", "energy_above_hull_meV_per_atom": 15, "magnetic_order": "none"}, "notes_on_the_results": {"notes": ["By Löwdin's projections, Cu's d orbitals hold 9.75 electrons, and dxy + dx²−y² − (dxz + dyz)/2 − dz² is −0.01, with z along the axis of Vzz. These counts move charge from anions to cations, so they compare only between sites with like neighbours, and to about 0.03 electron. A positive imbalance makes Vzz more positive, but uneven p orbitals, which aren't counted, often outweigh it.", "At Ag1, Ag2, Ge and Te, a coarser mesh of k-points may change the gradient by up to a quarter, or by 0.04 × 10²¹ V/m² where it is small."]}, "run_times": {"this_property": ["r²SCAN+rVV10 single point with electric field gradients, 2 runs (8 atoms): 25 s (800 k-points) and 46 s (2,000 k-points) on 16 vCPUs (AMD EPYC).", "r²SCAN+rVV10 single point (8 atoms, 432 k-points): 26 s on 16 vCPUs (AMD EPYC).", "Together these used 26 vCPU-minutes."]}}